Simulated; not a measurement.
{"material": "amorphous TiO₂ on monolayer MoSe₂", "family": "amorphous insulators on monolayer channels", "design": {"channel": "MoSe2", "host": "Ti", "guest": null, "share": 0.5, "nitrogen": 0}, "what": "one periodic stack of amorphous TiO₂ and monolayer MoSe₂, with two interfaces", "formula": "Mo12Ti41H8O86Se24", "method": "A stack is periodic, with one perfect trigonal prismatic sheet of 12 formula units between the two faces of a film of the insulator. The film was melted and quenched alone by the learned potential PET-MAD, with every mass set to 25 u, and four hydrogens on each face, which extra anions balance (two H₂O in an oxide). Restraints kept it within 21 Å, the anions apart, and each hydrogen on an anion near its face. That potential, with D3's dispersion, laid the sheet on the film and set the stack's height. Then r²SCAN+rVV10 relaxed its atoms for up to about eight steps at Γ, and r²SCAN at one other k-point lined up the sheet and the film's middle by the potentials at their atoms. The insulator's edges are medians over 6 cells of the glass alone, which PET-MAD quenched and r²SCAN relaxed. They are from PBE0 with 1/ε∞ of exact exchange, in one snapshot of PET-MAD's zero-point and 300 K vibrations. The sheet is cut from the 2H crystal, as r²SCAN+rVV10 relaxes that. Its edges are the free sheet's in HSE06, each moved as spin–orbit coupling moves r²SCAN's. The code is our DFT code, but for the crystal, the spin–orbit shifts and the glass's ε∞, which are VASP's.", "check_against_measurements": {"summary": "This method failed its check, against 20 barriers for holes by photoemission on MoS₂ and WS₂ of one or more layers. A change of insulator was 1.31 eV off (root mean square), where 0.5 was allowed and predicting no change gives 1.28. The values were 1.0 eV off, and the worst, one each of TiO₂ and ZnO, 2.5 eV. Three changes of channel on silica were 0.95 eV off, against 0.57. Six conduction edges by internal photoemission were from 0.4 eV too low to 1.4 eV too high. These figures are from before hydrogen was tethered to the anions in the melt. The channel's gap, which the barrier for electrons subtracts, is unchecked, as are the density, the permittivity and the bonds.", "properties": {}}, "caveats": ["The barriers rest on the dipoles of the film's faces, which the potential and the assumed amount of hydrogen set, and the standard errors leave that out. The potential feels no long-range field, and nothing keeps a film unpolarised. So a stack's barriers are for the film's middle, between faces whose own can differ by 2 eV. An insulator that is grown on a sheet may meet it quite differently, and its screening of the sheet's gap isn't included.", "A stack has a gap if r²SCAN gives it over 0.3 eV at its one k-point. The others are averaged in, and the mean is unsound if they are the majority.", "By our own rule, a cell is partly crystallised if its cations' strongest Bragg peak is over half a perfect crystal's. Glassy ones have 0.15 to 0.4 of it, and some lie between.", "The hybrid's gaps of these glasses can miss those of real films by about 2 eV either way. Silica's is 9.9 eV against a measured 8.9 (Afanas'ev and Stesmans, 2000).", "The quick quench leaves defects in some films, such as molecules of water, or silicon with under four anions."], "this_stack": {"electron_barrier_ev": -0.151, "hole_barrier_ev": 3.013, "r2scan_gap_at_one_k_point_ev": 1.105}, "mean_of_all_stacks": {"electron_barrier_ev": -0.024, "hole_barrier_ev": 2.886, "percent_with_a_gap": 100.0}, "partly_crystallised": false, "strongest_bragg_peak_of_the_cations": 0.193, "closest_pair_across_without_hydrogen": {"atoms": "Se–O", "angstrom": 2.9}, "hydrogens_on_no_anion": 0, "quench_ps": 14.4, "structure_from_learned_potential": {"lattice_angstrom": [[11.46, 0.0, 0.0], [-5.73, 9.924, 0.0], [0.0, 0.0, 23.494]], "sites_fractional": [["Mo", 0.1559, 0.6546, 0.0766], ["Se", 0.8194, 0.3181, 0.0088], ["Se", 0.8214, 0.321, 0.1476], ["Mo", 0.3217, 0.9873, 0.0774], ["Se", 0.988, 0.6554, 0.0076], ["Se", 0.9899, 0.6548, 0.1475], ["Mo", 0.1562, 0.1543, 0.0774], ["Se", 0.8231, 0.8214, 0.0066], ["Se", 0.8206, 0.8205, 0.1477], ["Mo", 0.3212, 0.4868, 0.0755], ["Se", 0.9893, 0.1546, 0.0067], ["Se", 0.989, 0.1543, 0.1475], ["Mo", 0.4872, 0.8202, 0.0755], ["Se", 0.1531, 0.4867, 0.0057], ["Se", 0.1569, 0.4881, 0.1466], ["Mo", 0.4886, 0.3211, 0.0773], ["Se", 0.1554, 0.9875, 0.0069], ["Se", 0.1562, 0.9884, 0.1482], ["Mo", 0.655, 0.6541, 0.0768], ["Se", 0.3221, 0.3191, 0.006], ["Se", 0.3221, 0.3224, 0.1472], ["Mo", 0.8219, 0.9872, 0.077], ["Se", 0.4891, 0.6536, 0.0053], ["Se", 0.4858, 0.6537, 0.1452], ["Mo", 0.6534, 0.1525, 0.0782], ["Se", 0.3212, 0.8217, 0.0056], ["Se", 0.3222, 0.8202, 0.147], ["Mo", 0.8214, 0.4877, 0.0777], ["Se", 0.4886, 0.154, 0.0072], ["Se", 0.4873, 0.1544, 0.1483], ["Mo", 0.9892, 0.822, 0.0778], ["Se", 0.6558, 0.487, 0.0065], ["Se", 0.6549, 0.4886, 0.1478], ["Mo", 0.9886, 0.3209, 0.0773], ["Se", 0.6562, 0.9889, 0.0064], ["Se", 0.6523, 0.9835, 0.1467], ["Ti", 0.0893, 0.7667, 0.5845], ["O", 0.2218, 0.8462, 0.5325], ["O", 0.1941, 0.3472, 0.41], ["O", 0.7003, 0.0592, 0.5453], ["O", 0.1239, 0.3657, 0.5031], ["O", 0.0843, 0.7365, 0.4053], ["O", 0.3533, 0.0858, 0.4536], ["Ti", 0.517, 0.2849, 0.581], ["Ti", 0.7843, 0.0168, 0.7259], ["O", 0.1142, 0.9813, 0.748], ["Ti", 0.4497, 0.6248, 0.3087], ["Ti", 0.2928, 0.3874, 0.7938], ["Ti", 0.5638, 0.644, 0.4465], ["O", 0.1071, 0.9594, 0.4587], ["O", 0.863, 0.6762, 0.2702], ["O", 0.1445, 0.3713, 0.6061], ["O", 0.5366, 0.189, 0.8119], ["O", 0.6482, 0.6303, 0.6653], ["O", 0.1495, 0.23, 0.8134], ["Ti", 0.9884, 0.7292, 0.33], ["Ti", 0.7498, 0.5274, 0.5162], ["O", 0.6071, 0.8454, 0.7156], ["O", 0.0017, 0.4589, 0.2601], ["O", 0.7927, 0.2839, 0.3404], ["Ti", 0.1964, 0.8851, 0.7227], ["O", 0.6856, 0.0949, 0.7481], ["O", 0.1367, 0.743, 0.2931], ["O", 0.5487, 0.6381, 0.7693], ["Ti", 0.447, 0.2854, 0.436], ["O", 0.9741, 0.1448, 0.7314], ["O", 0.3903, 0.7471, 0.3034], ["O", 0.8467, 0.466, 0.6827], ["Ti", 0.1179, 0.2259, 0.5535], ["O", 0.8291, 0.9033, 0.6758], ["O", 0.1811, 0.8639, 0.6488], ["O", 0.9919, 0.3947, 0.4227], ["O", 0.5736, 0.6689, 0.3677], ["O", 0.1654, 0.1624, 0.2748], ["O", 0.9113, 0.7314, 0.6237], ["Ti", 0.7538, 0.0974, 0.3516], ["Ti", 0.5197, 0.0387, 0.7783], ["O", 0.0797, 0.9364, 0.5706], ["O", 0.4095, 0.6061, 0.6619], ["O", 0.1783, 0.5682, 0.3635], ["Ti", 0.006, 0.2248, 0.4379], ["O", 0.559, 0.3399, 0.5088], ["O", 0.5829, 0.6451, 0.2618], ["Ti", 0.7698, 0.9698, 0.5042], ["Ti", 0.5382, 0.0344, 0.5698], ["O", 0.4045, 0.1025, 0.5674], ["Ti", 0.5672, 0.3585, 0.792], ["O", 0.3786, 0.9969, 0.7332], ["O", 0.4358, 0.3717, 0.6142], ["Ti", 0.262, 0.7603, 0.3448], ["O", 0.8192, 0.9249, 0.7809], ["Ti", 0.7872, 0.5873, 0.6636], ["O", 0.9073, 0.4625, 0.9063], ["O", 0.0247, 0.2766, 0.3293], ["O", 0.7982, 0.9643, 0.331], ["Ti", 0.1981, 0.4985, 0.4342], ["O", 0.5662, 0.2496, 0.4009], ["O", 0.2823, 0.5564, 0.7929], ["O", 0.4627, 0.8782, 0.6091], ["O", 0.9315, 0.4096, 0.5682], ["O", 0.5647, 0.401, 0.7171], ["O", 0.7158, 0.4615, 0.5939], ["O", 0.3576, 0.8065, 0.4205], ["O", 0.8288, 0.7301, 0.3689], ["O", 0.4897, 0.4577, 0.4323], ["O", 0.0879, 0.4302, 0.7072], ["Ti", 0.9092, 0.6038, 0.7939], ["O", 0.301, 0.7242, 0.7128], ["O", 0.7375, 0.4715, 0.8156], ["O", 0.5821, 0.0208, 0.3695], ["O", 0.7816, 0.1257, 0.2613], ["O", 0.0325, 0.1193, 0.6189], ["O", 0.326, 0.6381, 0.5565], ["O", 0.3804, 0.6061, 0.4519], ["O", 0.7878, 0.4662, 0.4479], ["O", 0.0415, 0.1005, 0.3947], ["Ti", 0.9952, 0.4171, 0.3355], ["O", 0.9167, 0.5363, 0.3579], ["O", 0.9554, 0.7119, 0.8565], ["Ti", 0.4003, 0.7661, 0.4959], ["Ti", 0.4477, 0.7318, 0.757], ["Ti", 0.9902, 0.5854, 0.4455], ["O", 0.994, 0.5007, 0.8018], ["Ti", 0.1409, 0.5685, 0.7546], ["Ti", 0.195, 0.0252, 0.3934], ["Ti", 0.8095, 0.344, 0.6262], ["O", 0.3209, 0.4453, 0.3067], ["O", 0.2461, 0.1968, 0.5273], ["Ti", 0.0326, 0.0507, 0.791], ["O", 0.3071, 0.3666, 0.7191], ["Ti", 0.0309, 0.2674, 0.6714], ["O", 0.6541, 0.46, 0.3264], ["Ti", 0.7096, 0.634, 0.3094], ["O", 0.0862, 0.7117, 0.751], ["O", 0.1426, 0.635, 0.6111], ["O", 0.056, 0.9192, 0.3399], ["O", 0.8617, 0.2226, 0.654], ["O", 0.8204, 0.1235, 0.4243], ["Ti", 0.8922, 0.922, 0.3797], ["Ti", 0.2245, 0.013, 0.5205], ["O", 0.1404, 0.5936, 0.4866], ["Ti", 0.3417, 0.7036, 0.6322], ["Ti", 0.4631, 0.471, 0.6765], ["Ti", 0.9283, 0.9214, 0.6131], ["Ti", 0.1968, 0.279, 0.3331], ["O", 0.6772, 0.6257, 0.4994], ["Ti", 0.443, 0.9964, 0.4174], ["O", 0.3032, 0.2128, 0.3783], ["O", 0.9648, 0.1192, 0.5054], ["Ti", 0.7296, 0.3905, 0.3729], ["O", 0.3093, 0.9549, 0.3613], ["O", 0.4349, 0.3817, 0.825], ["O", 0.6291, 0.2112, 0.6103], ["O", 0.7894, 0.8758, 0.4425], ["O", 0.9425, 0.6412, 0.5168], ["Ti", 0.7045, 0.7458, 0.732], ["Ti", 0.1159, 0.4941, 0.5596], ["O", 0.0179, 0.9771, 0.86], ["O", 0.5736, 0.8018, 0.4935], ["O", 0.4699, 0.8632, 0.8058], ["O", 0.4765, 0.9648, 0.4956], ["O", 0.8066, 0.8875, 0.5602], ["O", 0.8276, 0.6738, 0.7385], ["H", 0.8365, 0.0884, 0.2492], ["H", 0.1178, 0.0656, 0.2802], ["H", 0.8281, 0.2203, 0.249], ["H", 0.0029, 0.5404, 0.2478], ["H", 0.8166, 0.4221, 0.8919], ["H", 0.9481, 0.6606, 0.8904], ["H", 0.9887, 0.8813, 0.8639], ["H", 0.9575, 0.4624, 0.8725]]}, "structure_after_r2scan": {"lattice_angstrom": [[11.46, 0.0, 0.0], [-5.73, 9.924, 0.0], [0.0, 0.0, 23.494]], "sites_fractional": [["Mo", 0.1055, 0.6082, 0.0729], ["Se", 0.7682, 0.2724, 0.0044], ["Se", 0.7722, 0.2762, 0.1444], ["Mo", 0.2712, 0.9415, 0.0743], ["Se", 0.9377, 0.6104, 0.0038], ["Se", 0.9397, 0.6089, 0.1443], ["Mo", 0.1057, 0.1086, 0.0738], ["Se", 0.7722, 0.7756, 0.0031], ["Se", 0.7712, 0.7753, 0.1448], ["Mo", 0.2718, 0.4411, 0.0722], ["Se", 0.9384, 0.108, 0.0029], ["Se", 0.9388, 0.1088, 0.1442], ["Mo", 0.4375, 0.7744, 0.0732], ["Se", 0.1043, 0.4409, 0.0018], ["Se", 0.1071, 0.4416, 0.143], ["Mo", 0.4386, 0.2753, 0.0738], ["Se", 0.1051, 0.9418, 0.0034], ["Se", 0.1054, 0.9426, 0.1454], ["Mo", 0.6051, 0.6087, 0.0738], ["Se", 0.2719, 0.2735, 0.0022], ["Se", 0.2725, 0.2766, 0.1441], ["Mo", 0.7711, 0.9414, 0.0738], ["Se", 0.4393, 0.6088, 0.0021], ["Se", 0.4361, 0.607, 0.1436], ["Mo", 0.6033, 0.1068, 0.0749], ["Se", 0.2715, 0.776, 0.0025], ["Se", 0.2713, 0.7738, 0.1444], ["Mo", 0.7712, 0.4423, 0.074], ["Se", 0.4382, 0.1077, 0.0035], ["Se", 0.4372, 0.1084, 0.1453], ["Mo", 0.9387, 0.7766, 0.0746], ["Se", 0.6052, 0.442, 0.0029], ["Se", 0.6047, 0.4425, 0.1449], ["Mo", 0.9385, 0.2753, 0.0733], ["Se", 0.6048, 0.9423, 0.0031], ["Se", 0.6029, 0.9388, 0.1447], ["Ti", 0.1051, 0.7796, 0.5854], ["O", 0.2402, 0.8593, 0.5337], ["O", 0.21, 0.3595, 0.412], ["O", 0.7187, 0.0747, 0.5453], ["O", 0.1451, 0.3852, 0.5036], ["O", 0.0963, 0.7467, 0.407], ["O", 0.3651, 0.1008, 0.4543], ["Ti", 0.5349, 0.3007, 0.5823], ["Ti", 0.8007, 0.0312, 0.7238], ["O", 0.1253, 0.9949, 0.7469], ["Ti", 0.4615, 0.638, 0.309], ["Ti", 0.3063, 0.3996, 0.7953], ["Ti", 0.598, 0.6829, 0.4484], ["O", 0.1202, 0.9686, 0.461], ["O", 0.8723, 0.6899, 0.272], ["O", 0.1617, 0.3863, 0.6065], ["O", 0.5556, 0.2045, 0.8118], ["O", 0.6631, 0.6419, 0.6674], ["O", 0.1628, 0.2422, 0.814], ["Ti", 0.996, 0.7377, 0.3305], ["Ti", 0.7652, 0.5422, 0.5178], ["O", 0.6188, 0.8559, 0.7162], ["O", 0.0186, 0.47, 0.2637], ["O", 0.8037, 0.2936, 0.3439], ["Ti", 0.2107, 0.9004, 0.7243], ["O", 0.6981, 0.1067, 0.7446], ["O", 0.1467, 0.7529, 0.2952], ["O", 0.5663, 0.6543, 0.7717], ["Ti", 0.4603, 0.3087, 0.4376], ["O", 0.9888, 0.1575, 0.7313], ["O", 0.402, 0.7609, 0.3066], ["O", 0.8656, 0.4825, 0.6831], ["Ti", 0.1358, 0.2424, 0.5531], ["O", 0.8378, 0.9176, 0.673], ["O", 0.1948, 0.8752, 0.6508], ["O", 0.0042, 0.407, 0.4263], ["O", 0.586, 0.6821, 0.3673], ["O", 0.1695, 0.1714, 0.2782], ["O", 0.9267, 0.747, 0.6241], ["Ti", 0.7688, 0.11, 0.3529], ["Ti", 0.537, 0.0535, 0.7787], ["O", 0.0993, 0.9512, 0.5723], ["O", 0.4255, 0.617, 0.6607], ["O", 0.1888, 0.5796, 0.3665], ["Ti", 0.0233, 0.246, 0.4373], ["O", 0.5749, 0.3578, 0.5106], ["O", 0.5926, 0.6553, 0.262], ["Ti", 0.7871, 0.992, 0.5012], ["Ti", 0.5553, 0.0504, 0.5702], ["O", 0.4226, 0.1175, 0.5678], ["Ti", 0.5822, 0.373, 0.7926], ["O", 0.3932, 0.0086, 0.7345], ["O", 0.4488, 0.3821, 0.6156], ["Ti", 0.2734, 0.7752, 0.3464], ["O", 0.8343, 0.9378, 0.7795], ["Ti", 0.8055, 0.6039, 0.6654], ["O", 0.9025, 0.428, 0.9038], ["O", 0.0268, 0.2792, 0.339], ["O", 0.8149, 0.9749, 0.3324], ["Ti", 0.2225, 0.5175, 0.4355], ["O", 0.5774, 0.2615, 0.4036], ["O", 0.2963, 0.5684, 0.7944], ["O", 0.4792, 0.895, 0.6099], ["O", 0.9497, 0.4263, 0.5689], ["O", 0.5801, 0.4135, 0.7179], ["O", 0.7315, 0.4759, 0.5953], ["O", 0.369, 0.8242, 0.4227], ["O", 0.8398, 0.7389, 0.3717], ["O", 0.5145, 0.4792, 0.4328], ["O", 0.1054, 0.4449, 0.7077], ["Ti", 0.926, 0.6179, 0.796], ["O", 0.3197, 0.7367, 0.7142], ["O", 0.7529, 0.4868, 0.8153], ["O", 0.5982, 0.0351, 0.3723], ["O", 0.7664, 0.1153, 0.2637], ["O", 0.0493, 0.1342, 0.6186], ["O", 0.3411, 0.6544, 0.5576], ["O", 0.4021, 0.6279, 0.452], ["O", 0.8015, 0.4804, 0.4495], ["O", 0.0583, 0.1084, 0.3967], ["Ti", 0.0049, 0.428, 0.3379], ["O", 0.9288, 0.5454, 0.3598], ["O", 0.9706, 0.7194, 0.8604], ["Ti", 0.4114, 0.7846, 0.4969], ["Ti", 0.4638, 0.7469, 0.7604], ["Ti", 0.0053, 0.5968, 0.4466], ["O", 0.0079, 0.5124, 0.8016], ["Ti", 0.1568, 0.5819, 0.756], ["Ti", 0.2044, 0.0406, 0.395], ["Ti", 0.8276, 0.3603, 0.6265], ["O", 0.3299, 0.458, 0.3094], ["O", 0.263, 0.2121, 0.5267], ["Ti", 0.0451, 0.0625, 0.7917], ["O", 0.3208, 0.3802, 0.7203], ["Ti", 0.049, 0.2823, 0.6718], ["O", 0.6651, 0.4722, 0.3284], ["Ti", 0.7175, 0.6456, 0.3109], ["O", 0.1058, 0.728, 0.7541], ["O", 0.159, 0.6501, 0.6125], ["O", 0.065, 0.9267, 0.3425], ["O", 0.8803, 0.2388, 0.6542], ["O", 0.834, 0.1253, 0.4271], ["Ti", 0.9053, 0.9327, 0.3814], ["Ti", 0.2426, 0.027, 0.5212], ["O", 0.1599, 0.6096, 0.4869], ["Ti", 0.3603, 0.7191, 0.6336], ["Ti", 0.4775, 0.4832, 0.6775], ["Ti", 0.9447, 0.9371, 0.6117], ["Ti", 0.2081, 0.2903, 0.3351], ["O", 0.694, 0.6432, 0.5023], ["Ti", 0.456, 0.0165, 0.4177], ["O", 0.3174, 0.2287, 0.3791], ["O", 0.984, 0.1394, 0.5051], ["Ti", 0.7382, 0.4012, 0.3752], ["O", 0.3212, 0.969, 0.362], ["O", 0.4503, 0.3971, 0.8255], ["O", 0.6472, 0.226, 0.6104], ["O", 0.7817, 0.8708, 0.4415], ["O", 0.9585, 0.6538, 0.5187], ["Ti", 0.7193, 0.7609, 0.7331], ["Ti", 0.135, 0.51, 0.5602], ["O", 0.0287, 0.9834, 0.8589], ["O", 0.5877, 0.8209, 0.4962], ["O", 0.4886, 0.8801, 0.8078], ["O", 0.4934, 0.9827, 0.496], ["O", 0.8321, 0.9094, 0.5562], ["O", 0.8466, 0.6909, 0.7393], ["H", 0.7974, 0.0606, 0.2445], ["H", 0.1179, 0.0742, 0.276], ["H", 0.7974, 0.1975, 0.2416], ["H", 0.0294, 0.5491, 0.2443], ["H", 0.8132, 0.3954, 0.8884], ["H", 0.9525, 0.6728, 0.8967], ["H", 0.0019, 0.8889, 0.8656], ["H", 0.9567, 0.4462, 0.8694]]}, "definitions": "The barrier for holes is the channel's valence edge less the insulator's, and that for electrons is the insulator's conduction edge less the channel's. By our own rule, the glass's valence edge passes over one filled level for every 20 anions, which in oxides usually puts it 0.2 to 0.7 eV under the highest, and with nitrogen can put it further. Its conduction edge passes over up to as many empty levels that are spread over fewer than ten atoms.", "run_times": ["r²SCAN and HSE06 on the channel in our DFT code, 2 runs (3 to 12 atoms): 10 to 58 s each on 16 vCPUs (AMD EPYC).", "melt, quench and vibrations of the glass with PET-MAD, 6 runs (105 atoms): 1,273 to 3,228 s each on 4 vCPUs (AMD EPYC, Intel Xeon).", "r²SCAN relaxation of the glass in our DFT code, 6 runs (105 atoms): 143 to 1,404 s each on 16 vCPUs (AMD EPYC, Intel Xeon).", "levels of the glass in our DFT code, once with HSE06 and twice with dielectric-dependent PBE0, 6 runs (105 atoms): 282 to 732 s each on 16 vCPUs (AMD EPYC).", "melt and quench of the film with PET-MAD, 16 runs (135 atoms): 877 to 2,241 s each on 4 vCPUs (AMD EPYC, Intel Xeon).", "relaxation of the sheet on the film with PET-MAD and D3, 16 runs (171 atoms): 319 to 635 s each on 4 vCPUs (AMD EPYC, Intel Xeon).", "r²SCAN+rVV10 relaxation of the stack in our DFT code, 16 runs (171 atoms): 70 to 280 s each on 16 vCPUs (AMD EPYC, Intel Xeon)."]}